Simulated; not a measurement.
{"formula": "MnGeN2", "space_group": "Pna2_1", "property": "magnetocrystalline anisotropy and orbital moments", "method": {"name": "r²SCAN with spin–orbit coupling, in the projected form, by second variation, without the spins' canting", "program": "dft", "known_error": "On insulators with first-row d³ or high-spin d⁵ ions in our tests, it missed the measured anisotropy by up to 0.35 meV per magnetic atom. On eight of those in the DFT code, second variation missed by up to 0.13 meV, which was half of that crystal's measured value, and gave the wrong sign for one with a tiny anisotropy. r²SCAN has no unique form for spins that can tilt. On 60 random magnets with small cells, in the DFT code but with older PAW data and coarser k-meshes, the spin–orbit part in its multicollinear form, which we trust less, differed from the projected form's by a median of 21%, and had the other sign for 6."}, "notes": ["The anisotropy is for 0 K, and includes the dipolar energy.", "The remaining notes are on the crystal's structure and ground state.", "A real form can lie above another if it is made at high pressure or temperature. DFT can also misrank two forms, as r²SCAN puts rutile above anatase, and hcp Co above bcc.", "r²SCAN can choose the wrong magnetic order, or give one to a crystal that really has none."], "caution": "Some of these results are doubtful; see the notes after them.", "values": {"anisotropy_constant_MJ_per_m3": 0.06, "anisotropy_energy_meV_per_magnetic_atom": 0.018, "easy_axis": "c", "hard_axis": "a", "direction_is_clear_of_the_known_error": false}, "structure": {"cell": {"a": 5.451, "b": 6.61, "c": 5.256}, "sites": [["Mn", "4a", 0.0781, 0.125, 0], ["Ge", "4a", 0.0722, 0.625, 0.0008], ["N", "4a", 0.0625, 0.6048, 0.355], ["N", "4a", 0.1018, 0.1459, 0.3978]], "relaxed_in": "r²SCAN", "starting_structure": "a calculated one from the Materials Project"}, "ground_state": {"method": "r²SCAN", "program": "dft", "energy_above_hull_meV_per_atom": 7, "magnetic_order": "antiferromagnetic"}, "notes_on_the_results": {"notes": ["In the calculated order, spins are opposed in all of the Mn–Mn pairs at 3.19 Å and in all at 3.22 Å. The real crystal's pattern can be another.", "Spin–orbit coupling is added to the collinear state by second variation. In r²SCAN the spin moments within atomic spheres are Mn ±3.86 μB. Without spin–orbit coupling, and on a rough k-mesh, the gap is about 1.7 eV.", "The easiest direction comes out as c. Spins along b cost 0.0177 meV per magnetic atom more, and along a, the hardest, 0.0295. The barrier between the first two is K = 0.060 MJ/m³, to within about 0.003 from the k-points and their smearing. K is less than semilocal functionals usually miss by in an insulator, so which direction is easier isn't settled.", "In meV per magnetic atom, the energy along b less that along c is made of +0.0242 from spin–orbit coupling in second variation and −0.0065 from the dipolar fields between the atoms (without a sample's shape). Half the change in each element's spin–orbit energy is Mn +0.0244, Ge −0.0011, N +0.0010. That splits what two elements cause together equally between them, and would add up to the first part if second order were exact.", "Orbital moments projected on orthogonalised (Löwdin) atomic orbitals are all under 0.002 μB.", "The dipolar part is summed over the spin density of the run without spin–orbit coupling. It leaves out each atom's field on itself, taking an atom to be all the points that lie nearest to it. With touching spheres as the atoms, it would be −0.0034 meV per magnetic atom, in place of −0.0065.", "In its projected form, r²SCAN sees the spin density only along the direction that is being tested, so a tilt of the spins away from that direction has no exchange field. Symmetry lets the spins cant when they lie along some of these directions. The projected form leaves out the energy of that canting, which can exceed the whole anisotropy, and reverse its sign. Second variation in the multicollinear form, which includes canting but can also give an ion a false anisotropy, above all one of spin ½, would make the whole energy along b less that along c +0.0228 meV per magnetic atom, in place of +0.0177.", "The finest k-mesh has 432 points, with a smearing of 0.05 eV. The directions are compared by their free energies at that smearing. The PAW data and the cutoff, of 561 eV, are the defaults of the DFT code.", "The remaining notes are on the crystal's structure and ground state.", "The crystal lies 7 meV per atom above another structure of this formula, one from our own calculations in space group I-42d.", "Without a U, the gap in r²SCAN of a compound with moments on an open d shell can be several times too narrow."]}, "run_times": {"this_property": ["r²SCAN single point (16 atoms, 54 k-points, spin-polarised): 26 s on 4 vCPUs (Intel Xeon).", "NumPy and SciPy, dipolar sum over the spin density: 11 s on 4 vCPUs (Intel Xeon).", "r²SCAN single point with force-theorem magnetic anisotropy, continued from the converged state, 2 runs (16 atoms, 54 k-points, 432-point k-mesh for the non-self-consistent bands, spin-polarised): 4.2 to 4.8 min each on 4 vCPUs (Intel Xeon).", "Together these used 39 vCPU-minutes."]}}